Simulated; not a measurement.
{"formula": "C36H30Cl4O2P2Ti", "space_group": "P-1", "property": "band gap", "method": {"name": "HSE06, without phonons or spin–orbit coupling, but for the values that name the coupling", "program": "dft", "known_error": ""}, "notes": ["Coordinates of k are in the reciprocal axes of the conventional cell."], "values": {"band_gap_eV": 3.63, "gap_type": "direct", "valence_top_at": "zone-boundary point k = (0.5, 0, −0.5)", "conduction_bottom_at": "zone-boundary point k = (0.5, 0, −0.5)", "least_direct_gap_eV": 3.63, "band_gap_with_spin_orbit_eV": 3.63}, "structure": {"cell": {"a": 9.285, "b": 9.402, "c": 10.253, "alpha": 101.46, "beta": 107.2, "gamma": 94}, "sites": [["Ti", "1a", 0, 0, 0], ["H", "2i", -0.0078, 0.7957, 0.4026], ["H", "2i", 0.0298, 0.4298, 0.0969], ["H", "2i", 0.0732, 0.3367, 0.8426], ["H", "2i", 0.088, 0.0774, 0.3763], ["H", "2i", 0.1632, 0.7003, 0.5935], ["H", "2i", 0.1809, -0.0128, 0.595], ["H", "2i", 0.2701, 0.472, 0.5345], ["H", "2i", 0.2568, 0.6072, 0.9154], ["H", "2i", 0.3595, 0.8604, 0.9326], ["H", "2i", 0.3945, 0.5526, 0.2472], ["H", "2i", 0.3788, 0.3986, 0.8248], ["H", "2i", 0.3692, 0.8015, 0.33], ["H", "2i", 0.4112, 0.0899, 0.1385], ["H", "2i", 0.4494, 0.0512, 0.742], ["H", "2i", 0.4615, 0.7034, 0.542], ["C", "2i", 0.0014, 0.6198, 0.2387], ["C", "2i", 0.0394, 0.6954, 0.3782], ["C", "2i", 0.0607, 0.4913, 0.205], ["C", "2i", 0.1356, 0.6426, 0.4846], ["C", "2i", 0.1593, 0.4389, 0.3116], ["C", "2i", 0.1961, 0.5141, 0.4516], ["C", "2i", 0.2055, 0.1072, 0.4434], ["C", "2i", 0.258, 0.0551, 0.564], ["C", "2i", 0.3065, 0.197, 0.4068], ["C", "2i", 0.3557, 0.627, 0.8826], ["C", "2i", 0.3905, 0.3184, 0.1991], ["C", "2i", 0.41, 0.0909, 0.6471], ["C", "2i", 0.4143, 0.7709, 0.8933], ["C", "2i", 0.4238, 0.5105, 0.832], ["C", "2i", 0.4485, 0.4624, 0.2084], ["C", "2i", 0.4596, 0.2299, 0.4883], ["C", "2i", 0.459, 0.2014, 0.1476], ["C", "2i", 0.4886, 0.8242, 0.392], ["P", "2i", 0.235, 0.2754, 0.2597], ["O", "2i", 0.1067, 0.1703, 0.1453], ["Cl", "2i", 0.1487, 0.0549, 0.8613], ["Cl", "2i", 0.1794, 0.8575, 0.1013]], "relaxed_in": "r²SCAN+rVV10", "starting_structure": "a measured one from the Crystallography Open Database"}, "ground_state": {"method": "r²SCAN+rVV10", "program": "dft", "energy_above_hull_meV_per_atom": 142, "band_gap_eV": 2.67, "magnetic_order": "none"}, "notes_on_the_results": {"notes": ["The conduction bands are as low at the zone-boundary point k = (0, 0.5, 0), to within 0.01 eV.", "Spin–orbit coupling doesn't change the gap in r²SCAN on this structure, and so is taken not to change HSE06's.", "The remaining notes are on the crystal's structure and ground state.", "Its volume ends 5% smaller than in the measured structure from which it began. The calculation leaves out thermal and zero-point expansion."]}, "run_times": {"this_property": ["HSE06 single point with band energies (75 atoms, 12 k-points, bands at 6 k-points): 81 s on 32 vCPUs (Intel Xeon).", "r²SCAN single point, 2 runs (75 atoms): 25 s (18 k-points) and 27 s (48 k-points) on 16 vCPUs (Intel Xeon).", "r²SCAN single point with band energies, 2 runs (75 atoms, 18 k-points): 53 s (bands at 40 k-points) and 73 s (bands at 69 k-points) on 16 vCPUs (Intel Xeon).", "r²SCAN+SOC single point with band energies (75 atoms, 18 k-points, with a search for the band edges over many further k-points): 1.9 min on 16 vCPUs (Intel Xeon).", "Together these used 2.0 vCPU-hours.", "Of these, the runs added for a study of the band edges with spin–orbit coupling (methods run: r²SCAN, r²SCAN+SOC) used 78 vCPU-minutes.", "A calculation may also rest on runs that weren't added for it."]}}